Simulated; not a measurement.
{"material": "amorphous SiO₂/largely crystalline HfO₂ with an oxide layer of 75% Ta and 25% Ga", "family": "dipole layers between amorphous silica and largely crystalline hafnia", "design": {"dopant": "Ga", "codopant": "Ta", "share": 75}, "added_cations_1e14_per_cm2": {"Ga": 1.81, "Ta": 5.44}, "method": "Learned potentials made this structure. NEP89 quenched the two films, and PET-MAD relaxed them, and then, with every mass set to 25 u, melted the middle of the stack at 5000 K, held it at 3200 K for 4.5 ps, cooled it to 1400 K in 9 ps and then to 100 K, and relaxed it. r²SCAN at 500 eV (PAW, Γ point, dipole correction) then relaxed it for up to 12 steps, towards 0.12 eV/Å. Atoms tagged 0 stayed where the potentials put them, and those tagged 2 moved as one body. The undoped stacks' and crystalline oxides' values were calculated beforehand in the DFT code, with the same PAW files. A threshold shift is the vacuum step of a blank, which is the same stack with a layer of HfO₂, less this stack's.", "check_against_measurements": "This method missed its check: for six elements, differences between mean shifts were 0.32 V off, where 0.25 was allowed and predicting no change gives 0.44. That supports a large change's direction, and not its size. The other quantities are unchecked. No measured shift was compared for Ga.", "limits": "There is no silicon channel, gate metal or fixed charge, and the layer was put at the interface by hand. The potentials have no explicit long-range electrostatics. PET-MAD's energies favour large dipoles more than r²SCAN's do, so it probably exaggerates differences between layers. The slab's free faces can set its gap. The melt's height is fixed by an assumed volume for each oxide, which the added thickness mostly repeats.", "note": "This is one small glass. Its step scatters from glass to glass by 0.6 to 1.2 V, depending on the layer, so only the mean of many is a prediction. A state's shares are as the DFT code divides it among the atoms, and another division would give other shares.", "zero_of_the_shifts": "The blank only adds HfO₂ to HfO₂, which should shift nothing, yet its vacuum step lies 0.26 ± 0.05 V from that of the stack with no layer, for an unknown cause. So the zero of these shifts is unsure by about that much, and those from the blank were mostly more negative than the measured ones. This layer's mean shift is negative from the blank and positive from the stack with no layer, so the calculation doesn't show which way it moves a threshold.", "threshold_shift_of_all_cells_V": {"mean": -0.124, "standard_error": 0.075, "cells": 127, "mean_from_the_stack_with_no_layer": 0.145}, "r2SCAN": {"vacuum_step_hafnia_less_silica_eV": -2.232, "slab_gap_eV": 3.799, "highest_filled_state_shares": {"O": 0.95, "Si": 0.01, "Hf": 0.02, "Ga": 0.01, "Ta": 0.01}, "lowest_empty_state_shares": {"O": 0.39, "Si": 0.0, "Hf": 0.37, "Ga": 0.0, "Ta": 0.24}, "threshold_shift_V": 0.613, "largest_force_left_eV_per_angstrom": 0.095, "dopants": {"Ga": {"effective_coordination_number": 4.4, "oxygen_bond_angstrom": 1.873, "share_of_its_oxygens_on_Si": 0.25, "share_of_its_oxygens_on_Hf": 0.62}, "Ta": {"effective_coordination_number": 4.61, "oxygen_bond_angstrom": 1.922, "share_of_its_oxygens_on_Si": 0.32, "share_of_its_oxygens_on_Hf": 0.64}}, "Si_O_Si_bridges": 42, "oxygens_on_one_Si": 13, "O_O_bonds": 0}, "structure_from_the_learned_potentials": {"cell_angstrom": [10.5, 10.5, 30.0], "elements": "O O O O O O Si Si O Si Si O Si Si O O O Si O O O O O Si O Si O O O O O O Si O O Si Si Si O Si O O O O Si O O O Si O O Si Si Si O Si O O O Si O Si O O O Si O O O Si O O O Hf O Hf O O Hf O O O O O Hf Hf O O O O O O Hf O Hf O O O O Hf O O O O O O Hf Hf Hf Hf O O Hf O O O Hf Hf O O O Hf O O O Hf Hf Hf O Hf O O O Hf Hf O O Hf O O O O O Hf O Ga O O Ta O O Ta O O Ta Ta O O O O O O O Ta O O O Ta Ga O", "tags": "01001011010111000000111110000110010111011001010100001110001000111111111121122112221212221211211211112221111212112222212221212222212112111211211111111111111111111111111111", "positions_angstrom": [[6.141, 8.973, 7.672], [0.944, 2.45, 13.345], [9.391, 1.949, 9.431], [10.166, 5.298, 6.625], [0.957, 7.735, 10.291], [6.963, 2.756, 8.784], [8.336, 3.212, 9.572], [0.168, 8.491, 14.41], [1.742, 6.793, 5.854], [4.715, 8.908, 10.834], [8.683, 5.002, 7.232], [8.584, 0.08, 11.499], [7.706, 3.8, 12.685], [9.217, 6.784, 16.53], [5.403, 3.307, 6.826], [3.148, 7.397, 8.03], [1.824, 9.548, 8.355], [3.17, 6.574, 6.626], [3.683, 3.306, 8.804], [4.172, 9.455, 9.421], [6.12, 9.581, 11.254], [7.944, 1.671, 16.13], [9.536, 6.274, 11.258], [4.906, 2.403, 12.684], [4.736, 7.308, 10.641], [0.199, 6.823, 6.376], [8.494, 9.266, 6.948], [4.538, 7.1, 5.897], [6.724, 8.22, 5.376], [3.768, 3.406, 13.273], [4.66, 2.206, 11.079], [7.877, 6.436, 7.01], [0.592, 8.653, 8.942], [2.326, 3.416, 11.077], [10.077, 9.801, 9.425], [9.004, 0.389, 9.938], [0.482, 6.914, 11.645], [7.462, 9.56, 12.178], [7.638, 0.006, 9.186], [7.998, 6.483, 11.682], [1.479, 8.707, 19.247], [3.407, 5.007, 6.877], [8.854, 4.558, 8.805], [1.311, 5.615, 12.22], [5.357, 8.448, 6.315], [7.53, 5.419, 12.815], [4.016, 9.436, 6.657], [4.648, 0.95, 13.327], [8.147, 7.855, 6.166], [7.968, 3.675, 6.546], [6.979, 1.038, 6.838], [7.304, 10.127, 7.659], [3.507, 10.304, 13.246], [5.421, 5.922, 10.217], [7.206, 9.93, 13.715], [4.506, 4.257, 7.793], [0.11, 7.644, 7.778], [5.345, 5.358, 8.706], [7.926, 8.007, 12.17], [3.329, 9.028, 8.105], [9.567, 7.525, 5.398], [6.842, 2.643, 7.174], [8.093, 3.464, 11.137], [10.428, 10.107, 14.371], [3.691, 9.275, 12.032], [0.92, 0.972, 14.299], [6.357, 2.976, 13.038], [3.728, 2.587, 16.265], [7.003, 6.157, 10.445], [3.796, 3.412, 10.419], [0.4, 7.953, 12.902], [1.465, 8.167, 15.402], [10.308, 3.643, 24.622], [1.59, 7.747, 17.441], [10.417, 5.308, 20.827], [10.306, 10.333, 23.096], [5.056, 9.215, 22.809], [6.828, 5.62, 21.07], [4.921, 6.136, 20.453], [5.056, 6.493, 22.61], [5.057, 3.963, 22.8], [6.804, 3.644, 24.619], [3.524, 2.617, 20.505], [8.556, 9.218, 22.804], [3.758, 0.599, 16.563], [6.806, 5.082, 23.09], [10.308, 6.449, 24.562], [10.304, 1.2, 24.573], [8.294, 0.443, 19.202], [1.555, 9.213, 22.805], [9.772, 2.785, 17.704], [3.143, 5.377, 21.016], [1.555, 7.741, 24.194], [2.014, 0.344, 13.208], [10.47, 4.466, 18.734], [8.557, 3.968, 22.808], [10.041, 7.758, 17.615], [10.233, 7.822, 20.768], [10.486, 1.912, 15.436], [3.768, 9.48, 19.327], [5.064, 1.242, 22.612], [8.556, 6.496, 22.607], [3.303, 8.889, 24.624], [8.121, 8.102, 19.509], [3.588, 7.698, 20.218], [6.567, 2.883, 18.176], [8.63, 6.416, 20.504], [1.556, 2.494, 24.198], [9.81, 9.252, 19.33], [5.055, 7.742, 24.196], [5.841, 6.581, 18.655], [0.118, 2.718, 20.112], [10.308, 5.08, 23.09], [3.307, 6.447, 24.566], [1.56, 6.49, 22.608], [10.304, 8.89, 24.621], [3.306, 10.327, 23.096], [6.982, 0.85, 17.525], [6.805, 6.45, 24.565], [6.806, 8.891, 24.622], [8.557, 1.248, 22.613], [1.894, 1.579, 20.503], [1.558, 3.961, 22.804], [6.846, 2.221, 20.739], [3.307, 3.641, 24.621], [3.307, 5.079, 23.091], [8.555, 7.746, 24.192], [5.058, 2.496, 24.195], [3.309, 1.199, 24.565], [8.863, 1.722, 20.558], [1.552, 1.241, 22.615], [2.152, 1.074, 18.503], [5.661, 9.246, 19.072], [6.806, 10.334, 23.097], [8.939, 3.308, 15.699], [10.267, 0.178, 20.879], [5.141, 4.381, 19.396], [8.556, 2.495, 24.199], [3.097, 10.482, 20.945], [1.671, 3.643, 17.631], [6.81, 1.201, 24.573], [1.314, 6.085, 18.733], [4.817, 1.07, 18.526], [1.592, 6.907, 20.552], [2.081, 4.486, 14.85], [6.612, 9.367, 15.295], [7.34, 4.366, 16.127], [5.547, 7.905, 15.656], [5.292, 2.539, 19.738], [8.524, 5.011, 19.007], [5.618, 0.31, 16.073], [0.674, 1.52, 17.246], [3.226, 9.183, 17.356], [8.836, 3.41, 13.744], [1.971, 3.928, 12.906], [3.006, 4.295, 16.429], [3.704, 9.616, 14.724], [4.866, 4.851, 16.772], [1.891, 0.781, 15.756], [7.672, 6.679, 17.04], [7.542, 9.404, 16.942], [3.722, 6.757, 13.779], [10.384, 10.458, 17.71], [3.724, 7.684, 15.235], [2.95, 6.44, 16.639], [9.916, 5.288, 16.629], [4.598, 4.747, 10.969], [6.482, 4.898, 17.667], [6.808, 8.11, 18.114], [9.448, 7.591, 15.11]]}, "structure_after_r2SCAN": {"cell_angstrom": [10.5, 10.5, 30.0], "elements": "O O O O O O Si Si O Si Si O Si Si O O O Si O O O O O Si O Si O O O O O O Si O O Si Si Si O Si O O O O Si O O O Si O O Si Si Si O Si O O O Si O Si O O O Si O O O Si O O O Hf O Hf O O Hf O O O O O Hf Hf O O O O O O Hf O Hf O O O O Hf O O O O O O Hf Hf Hf Hf O O Hf O O O Hf Hf O O O Hf O O O Hf Hf Hf O Hf O O O Hf Hf O O Hf O O O O O Hf O Ga O O Ta O O Ta O O Ta Ta O O O O O O O Ta O O O Ta Ga O", "tags": "01001011010111000000111110000110010111011001010100001110001000111111111121122112221212221211211211112221111212112222212221212222212112111211211111111111111111111111111111", "positions_angstrom": [[6.141, 8.973, 7.672], [0.901, 2.535, 13.287], [9.391, 1.949, 9.431], [10.166, 5.298, 6.625], [0.976, 7.738, 10.268], [6.963, 2.756, 8.784], [8.336, 3.212, 9.56], [0.144, 8.594, 14.331], [1.742, 6.793, 5.854], [4.713, 8.921, 10.83], [8.683, 5.002, 7.232], [8.59, 0.108, 11.484], [7.674, 3.855, 12.646], [9.201, 6.947, 16.46], [5.403, 3.307, 6.826], [3.148, 7.397, 8.03], [1.824, 9.548, 8.355], [3.17, 6.574, 6.626], [3.683, 3.306, 8.804], [4.172, 9.455, 9.421], [6.113, 9.602, 11.239], [7.862, 1.822, 16.043], [9.521, 6.313, 11.255], [4.891, 2.456, 12.684], [4.718, 7.317, 10.666], [0.199, 6.823, 6.376], [8.494, 9.266, 6.948], [4.538, 7.1, 5.897], [6.724, 8.22, 5.376], [3.744, 3.461, 13.255], [4.649, 2.226, 11.086], [7.877, 6.436, 7.01], [0.592, 8.653, 8.942], [2.323, 3.465, 11.045], [10.077, 9.801, 9.425], [9.01, 0.394, 9.925], [0.466, 6.961, 11.617], [7.46, 9.602, 12.148], [7.638, 0.006, 9.186], [7.979, 6.535, 11.659], [1.444, 8.886, 19.154], [3.407, 5.007, 6.877], [8.854, 4.558, 8.805], [1.322, 5.69, 12.191], [5.357, 8.448, 6.315], [7.481, 5.469, 12.777], [4.016, 9.436, 6.657], [4.607, 1.016, 13.348], [8.147, 7.855, 6.166], [7.968, 3.675, 6.546], [6.979, 1.038, 6.838], [7.304, 10.127, 7.659], [3.463, 10.378, 13.19], [5.419, 5.948, 10.207], [7.207, 10.03, 13.668], [4.506, 4.257, 7.793], [0.11, 7.644, 7.778], [5.345, 5.358, 8.706], [7.917, 8.05, 12.174], [3.329, 9.028, 8.105], [9.567, 7.525, 5.398], [6.842, 2.643, 7.174], [8.052, 3.491, 11.112], [10.391, 10.205, 14.288], [3.678, 9.331, 12.006], [0.878, 1.067, 14.218], [6.341, 3.024, 13.043], [3.71, 2.71, 16.208], [6.999, 6.221, 10.411], [3.804, 3.436, 10.41], [0.39, 8.035, 12.84], [1.438, 8.269, 15.318], [10.282, 3.869, 24.51], [1.57, 7.905, 17.348], [10.387, 5.493, 20.731], [10.281, 10.559, 22.984], [5.031, 9.441, 22.697], [6.796, 5.822, 20.96], [4.889, 6.322, 20.331], [5.03, 6.719, 22.498], [5.032, 4.19, 22.688], [6.779, 3.87, 24.507], [3.504, 2.808, 20.404], [8.531, 9.444, 22.692], [3.735, 0.712, 16.431], [6.781, 5.308, 22.978], [10.283, 6.675, 24.45], [10.279, 1.426, 24.461], [8.259, 0.605, 19.113], [1.53, 9.44, 22.693], [9.759, 2.958, 17.596], [3.113, 5.578, 20.905], [1.53, 7.967, 24.081], [1.978, 0.429, 13.128], [10.449, 4.651, 18.625], [8.532, 4.194, 22.695], [10.02, 7.946, 17.524], [10.195, 8.003, 20.656], [10.43, 1.999, 15.369], [3.711, 9.672, 19.226], [5.038, 1.468, 22.5], [8.531, 6.722, 22.495], [3.278, 9.115, 24.512], [8.068, 8.271, 19.407], [3.556, 7.891, 20.114], [6.571, 3.069, 18.094], [8.601, 6.598, 20.392], [1.531, 2.72, 24.086], [9.764, 9.428, 19.22], [5.03, 7.968, 24.084], [5.79, 6.748, 18.535], [0.113, 2.89, 19.986], [10.283, 5.306, 22.978], [3.281, 6.673, 24.453], [1.535, 6.717, 22.495], [10.279, 9.117, 24.508], [3.281, 10.554, 22.983], [6.929, 0.999, 17.454], [6.78, 6.676, 24.452], [6.781, 9.118, 24.51], [8.532, 1.474, 22.5], [1.886, 1.77, 20.387], [1.533, 4.187, 22.691], [6.84, 2.4, 20.651], [3.282, 3.867, 24.508], [3.282, 5.305, 22.978], [8.53, 7.972, 24.08], [5.032, 2.722, 24.082], [3.283, 1.425, 24.453], [8.848, 1.905, 20.431], [1.527, 1.467, 22.503], [2.182, 1.206, 18.411], [5.6, 9.413, 18.937], [6.781, 10.56, 22.985], [8.892, 3.416, 15.624], [10.233, 0.368, 20.78], [5.11, 4.559, 19.3], [8.531, 2.721, 24.087], [3.076, 10.679, 20.857], [1.668, 3.778, 17.577], [6.785, 1.427, 24.46], [1.287, 6.258, 18.644], [4.828, 1.258, 18.441], [1.566, 7.106, 20.443], [2.06, 4.588, 14.794], [6.63, 9.491, 15.245], [7.34, 4.551, 16.015], [5.553, 8.047, 15.644], [5.283, 2.723, 19.649], [8.496, 5.171, 18.918], [5.599, 0.414, 15.997], [0.691, 1.706, 17.158], [3.191, 9.322, 17.264], [8.842, 3.491, 13.673], [1.955, 3.991, 12.852], [3.002, 4.425, 16.358], [3.649, 9.689, 14.668], [4.858, 4.992, 16.662], [1.868, 0.921, 15.652], [7.662, 6.833, 16.97], [7.554, 9.564, 16.886], [3.791, 6.835, 13.742], [10.386, 10.664, 17.653], [3.746, 7.777, 15.183], [2.92, 6.569, 16.57], [9.922, 5.467, 16.574], [4.617, 4.76, 10.966], [6.48, 5.061, 17.558], [6.756, 8.27, 18.01], [9.409, 7.724, 15.027]]}, "run_times": ["melt and quench of 2 cells with the learned potential PET-MAD, 64 runs (170 atoms): 2,412 to 5,219 s each on 4 vCPUs (AMD EPYC, Intel Xeon).", "r²SCAN relaxation, 128 runs (170 atoms): 120 to 754 s each on 16 vCPUs (AMD EPYC, Intel Xeon).", "HSE06 single point, 4 runs (170 atoms): 473 to 785 s each on 16 vCPUs (AMD EPYC, Intel Xeon)."]}